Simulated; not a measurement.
{"formula": "K3Na8Fe(NO3)2(SO4)6·6H2O", "space_group": "R-3", "property": "effective masses", "method": {"name": "r²SCAN+U+rVV10 without spin–orbit coupling or phonons, as the bare bands' conductivity masses, averaged over each edge's carriers at 300 K", "program": "The DFT code and BoltzTraP2 26.3.1"}, "notes": ["A carrier's mass is the harmonic mean over directions.", "The distance to the next band is the least at one k-point, among the states within 0.1 eV of the edge.", "A density-of-states mass is that of one band with both spins which would hold as many carriers.", "The moments are held in their order, which a real crystal may have lost at 300 K. Another order, even of nearly the same energy, can halve or double a heavy mass.", "Values are capped at 50 mₑ. A heavier mass is only rough, and the interpolation's noise can make it far too light.", "These masses can depend strongly on the U, and with the same U two codes differed by a quarter in one of our tests. Real carriers in such a crystal may hop as small polarons, which are left out.", "Coordinates of k are in the reciprocal axes of the conventional cell.", "The remaining notes are on the crystal's structure and ground state.", "In our tests on oxides, the gap in r²SCAN with a U missed measured ones by 0.5 eV on average, and was about as often too wide as too narrow.", "r²SCAN+U+rVV10 can choose the wrong magnetic order, or give one to a crystal that really has none."], "caution": "Some of these results are doubtful; see the notes after them.", "structure": {"cell": {"a": 10.745, "c": 24.734}, "sites": [["K", "9d", 0.5, 0, 0.5], ["Na", "6c", 0, 0, 0.3728], ["Na", "18f", 0.0251, 0.5031, 0.7423], ["Fe", "3b", 0, 0, 0.5], ["N", "6c", 0, 0, 0.0723], ["H", "18f", 0.0293, 0.7938, 0.693], ["H", "18f", 0.0612, 0.229, 0.6939], ["S", "18f", 0.0104, 0.498, 0.1109], ["O", "18f", 0.0045, 0.3924, 0.9193], ["O", "18f", 0.0281, 0.7439, 0.2522], ["O", "18f", 0.0554, 0.5251, 0.8354], ["O", "18f", 0.0465, 0.1631, 0.4496], ["O", "18f", 0.0638, 0.1348, 0.9279], ["O", "18f", 0.093, 0.8728, 0.6691]], "relaxed_in": "r²SCAN+U+rVV10 (U = 2.5 eV on Fe)", "starting_structure": "a measured one from the Crystallography Open Database"}, "values": {"electron_mass_mₑ": "over 50", "electron_masses_by_direction_mₑ": {"in the ab plane": "over 50", "along c": "over 50"}, "electron_density_of_states_mass_mₑ": 12, "effective_density_of_conduction_states_at_300_K_per_cm3": 1.1e+21, "conduction_bottom_at": "zone-boundary point k = (0, 0, 1.5)", "distance_to_the_next_conduction_band_of_its_spin_eV": 0.09, "distance_to_the_conduction_bottom_of_the_other_spin_eV": 1.65, "hole_mass_mₑ": "over 50", "hole_masses_by_direction_mₑ": {"in the ab plane": "over 50", "along c": "over 50"}, "hole_density_of_states_mass_mₑ": 14, "effective_density_of_valence_states_at_300_K_per_cm3": 1.4e+21, "valence_top_at": "Γ", "distance_to_the_next_valence_band_of_its_spin_eV": 0.0, "distance_to_the_valence_top_of_the_other_spin_eV": 0.0}, "ground_state": {"method": "r²SCAN+U+rVV10", "program": "dft", "energy_above_hull_meV_per_atom": 0, "magnetic_order": "ferromagnetic", "kind_of_order_is_decided_in_this_method": false}, "notes_on_the_results": {"notes": ["The conduction band comes within 0.02 eV of its bottom at Γ too.", "Electrons, whose edge lies at the zone-boundary point k = (0, 0, 1.5): 3100 mₑ in the ab plane and 3400 along c, with a harmonic mean of 3200. Their band comes within 0.02 eV of that edge at Γ, where the gap counts as direct. Their density-of-states mass, that of one band with both spins which would hold as many carriers as all their valleys do, is 12.2 mₑ. At the edge's own wavevector, the next band of its spin lies 0.10 eV higher. Among the states within 0.1 eV of the edge, that vertical distance falls to about 0.09 eV. The other spin's edge lies about 1.65 eV higher.", "Holes, whose edge lies at Γ: 57 mₑ in the ab plane and 91 along c, with a harmonic mean of 65. Their density-of-states mass, that of one band with both spins which would hold as many carriers as all their valleys do, is 14.3 mₑ. At the edge's own wavevector, the next band of its spin lies 0.04 eV lower. Among the states within 0.1 eV of the edge, that vertical distance falls to zero. The other spin's edge lies at about the same level.", "HSE06 puts the valence top at zone-boundary point k = (0, 0, 1.5), so the holes' masses may differ from these.", "The remaining notes are on the crystal's structure and ground state.", "The magnetic order is undecided, since the lowest states are too close to rank with confidence. The spins lie 10.3 Å or more apart and hardly couple, so they would be paramagnetic at all but the lowest temperatures."], "on_the_method": {"known_error": "We have no test on magnets or on bands as narrow as its electrons' and holes', whose masses depend strongly on the functional and the U, and whose real carriers often hop as small polarons."}}, "run_times": {"this_property": ["r²SCAN+U+rVV10 single point with band energies, 6 runs (68 atoms, 4×4×4 k-mesh, spin-polarised): from 39 s (bands at 14 k-points) to 4.3 min (bands at 160 k-points) on 16 vCPUs (AMD EPYC), summing to 18 min.", "BoltzTraP2, band interpolation and Boltzmann transport (68 atoms, 28 bands, 28 irreducible k-points): 6 s on 4 vCPUs (AMD EPYC).", "Together these used 4.7 vCPU-hours."]}}